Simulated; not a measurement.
{"material": "amorphous Al₈₉Nb₁₁ oxide", "nominal_atomic_percent": {"Al": 34.1, "Nb": 4.21, "O": 61.69}, "how_its_cells_were_made": "The learned potential PET-MAD-S 1.6 cooled 6 melts of about 99 atoms (starting temperature 3100 to 3500 K) at 68 to 76 K/ps, with its pressure corrected to DFT's, to 45% of their starting temperature, and then to 300 K in a few ps. VASP, in r²SCAN+rVV10 without spin, then relaxed each glass's atoms and volume at 0 K. Springs kept the hot anions from pairing. So fast a quench leaves more disorder than a real glass has, and the composition may really crystallise or unmix.", "cell": "Number 4 of 6. One cell's values scatter about the glass's.", "atoms_in_the_cell": {"Al": 33, "Nb": 5, "O": 62}, "structure": {"method": "A learned potential's quench, last relaxed in r²SCAN+rVV10 by our DFT code.", "cubic_cell_side_angstrom": 10.369, "positions_angstrom": {"Al": [[2.87, 7.25, 6.56], [0.94, 5.72, 4.79], [5.75, 3.47, 5.23], [2.94, 9.85, 6.95], [6.56, 10.0, 3.01], [10.27, 6.67, 2.22], [3.39, 4.61, 5.02], [1.81, 8.91, 2.57], [1.02, 0.73, 4.71], [2.01, 4.51, 9.66], [7.46, 7.37, 1.45], [0.22, 8.35, 5.32], [5.87, 10.13, 7.4], [7.39, 8.15, 5.14], [3.12, 6.47, 2.16], [10.25, 0.85, 1.71], [8.12, 5.09, 6.56], [8.12, 8.1, 7.59], [7.04, 5.81, 9.31], [9.72, 8.72, 10.27], [8.72, 5.36, 3.96], [0.41, 3.67, 6.62], [2.4, 7.67, 9.42], [4.87, 5.03, 0.66], [4.37, 8.67, 4.19], [5.98, 6.11, 3.54], [7.78, 2.33, 7.14], [8.25, 0.49, 9.44], [4.41, 1.23, 4.89], [3.97, 5.17, 8.11], [3.29, 1.98, 9.08], [0.58, 3.75, 1.83], [0.69, 0.92, 7.51]], "Nb": [[6.1, 1.95, 0.64], [9.51, 3.41, 9.62], [5.18, 9.06, 0.22], [2.95, 1.62, 2.0], [8.13, 1.82, 4.02]], "O": [[6.39, 8.7, 1.87], [8.39, 4.83, 9.9], [10.0, 1.26, 3.48], [0.78, 3.71, 8.44], [1.52, 0.09, 1.74], [0.71, 1.99, 6.09], [6.2, 1.85, 4.79], [2.49, 6.02, 8.75], [7.12, 0.9, 7.87], [9.7, 4.86, 5.58], [8.59, 1.59, 5.77], [5.03, 10.23, 3.84], [3.72, 7.81, 0.21], [7.79, 9.57, 4.14], [2.72, 0.95, 4.1], [3.29, 3.66, 8.59], [4.25, 0.05, 1.04], [9.04, 8.23, 6.11], [3.1, 5.06, 0.77], [10.01, 2.47, 1.07], [6.68, 8.7, 6.73], [7.56, 6.14, 5.16], [7.57, 6.12, 2.68], [9.35, 10.27, 0.61], [7.84, 6.34, 7.82], [1.07, 9.94, 6.33], [0.81, 9.34, 3.97], [3.39, 8.63, 5.59], [9.19, 7.57, 1.17], [7.17, 1.19, 2.4], [1.74, 4.42, 5.72], [2.37, 0.82, 8.13], [4.96, 1.89, 9.56], [3.39, 8.21, 2.86], [6.75, 0.14, 0.06], [6.73, 7.22, 10.27], [1.86, 2.98, 2.68], [3.89, 5.79, 6.47], [1.25, 7.05, 5.95], [8.94, 3.63, 7.58], [0.55, 4.61, 0.3], [2.45, 2.21, 0.26], [6.14, 3.85, 0.82], [8.03, 3.64, 3.86], [5.1, 9.42, 8.79], [4.94, 6.13, 2.07], [10.12, 4.95, 2.77], [2.89, 8.38, 7.91], [8.6, 9.05, 8.93], [10.05, 6.93, 4.0], [0.86, 8.3, 9.7], [4.47, 0.4, 6.51], [5.32, 5.35, 9.21], [9.75, 1.3, 8.62], [1.45, 7.29, 1.83], [4.66, 2.27, 2.16], [6.78, 3.8, 6.6], [4.05, 2.96, 5.44], [2.54, 5.69, 3.76], [5.8, 7.68, 4.32], [7.88, 2.27, 9.96], [5.16, 4.82, 4.34]]}}, "density": {"method": "The volume that VASP's r²SCAN+rVV10 gave after the learned potential's quench.", "known_error": "It was 4% from the measured density (root mean square) in 45 oxide glasses and dense films.", "g_per_cm3": 3.5}, "thermal_conductivity": {"method": "Calculated by the harmonic theory of Allen and Feldman, in r²SCAN+rVV10 without spin, by our plane-wave PAW DFT code. That relaxed the cell's atoms again at its volume, to 0.003 eV/Å, and found its force constants by perturbation theory, at 500 eV and Γ. They were interpolated to 4×4×4 wavevectors, with the long-ranged forces of the Born charges. A mode's diffusivity sums its couplings to the others by the heat flux, and we gave that sum's delta function a Gaussian's standard deviation of 1.5 meV, which is four spacings of the lower half of the modes. The modes have Bose–Einstein statistics, and the structure is frozen at every temperature. Anharmonicity, the long free paths of sound waves, any electrons' heat and a film's interfaces are left out.", "known_error": "It usually reads low, and it failed its check on films. For about 55 bulk oxide glasses at room temperature, it gave a median 0.8 of the measured value, and 0.65 to 1.1 for eight in ten. About a quarter of those were measured as diffusivities, which we multiplied by our own heat capacities. For 19 oxide and nitride films the median was 0.8 too, but that range was 0.5 to 1.6, and it predicted the changes between one laboratory's films no better than assuming none. In–Zn and In–Ga–Zn oxides read 0.45 to 0.75, and no oxide of Hf or Zr could be checked. Other temperatures are nearly unchecked, and the cold values can be much lower still, as Si₃N₄'s was at 100 K.", "at_300_k_w_per_m_k": 1.34, "along_x_y_and_z_at_300_k_w_per_m_k": [1.41, 1.36, 1.25], "by_temperature_w_per_m_k": {"100 K": 0.525, "150 K": 0.823, "200 K": 1.05, "250 K": 1.22, "300 K": 1.34, "400 K": 1.5, "500 K": 1.59, "600 K": 1.65}}, "dielectric_response": {"method": "Perturbation theory in r²SCAN+rVV10 by our DFT code, on a shifted 2×2×2 mesh, with the ions' part from the harmonic modes at Γ. One soft mode can dominate that part in a cell.", "known_error": "These weren't themselves checked against measurements. In 356 oxide cells both constants were a median 2% above those of a method in VASP, whose static constant erred by about 25% against measured oxides. That one was 1.6 to 1.8 times too high for five of nine films with much La or Zr, and only 0.4 to 0.6 of the four highest measured constants, those of Nb₂O₅, SrTa₂O₆, LaLuO₃ and a bismuth borate.", "electronic_dielectric_constant": 3.18, "static_dielectric_constant": 12.6, "mean_born_charges_e": {"Al": 2.86, "Nb": 5.33, "O": -1.95}}, "run_times": ["r²SCAN+rVV10 relaxation, perturbation theory with a field and Allen–Feldman sums in our DFT code (100 atoms): 322 s on 16 vCPUs (AMD EPYC)."]}